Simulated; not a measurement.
{"material": "amorphous Ti₀.₉Nb₀.₁O₁.₂₅N₀.₅₃ on GaN", "family": "amorphous insulators on GaN and silicon carbide", "design": {"channel": "GaN", "host": "Ti", "guest": "Nb", "share": 0.1, "nitrogen": 0.3}, "what": "one cell of amorphous Ti₀.₉Nb₀.₁O₁.₂₅N₀.₅₃", "formula": "Nb4Ti34N20O48", "method": "Quenched from the melt with the learned potential PET-MAD, which also gave the vibrations, and relaxed with its cell in r²SCAN (our DFT code). The gap with vibrations is from one snapshot, so its difference from the gap at rest is noisy. A gap is at Γ. It passes over one filled level for every 20 anions, and up to as many empty ones that are spread over fewer than ten atoms. The optical permittivity is from r²SCAN in VASP.", "check_against_measurements": {"summary": "Barriers for holes were compared with 18 photoemission values from three groups, mostly of simple oxides on GaN. A change of insulator within one group's values was 0.63 eV off, against 1.03 eV for predicting no change, but among the metal oxides alone it was hardly better than predicting no change. Barriers for electrons failed the same check (1.6 eV off, no better than no change), and oxynitrides, the interface's own dipole and the other properties are unchecked.", "properties": {"barrier for holes": {"bar": "missed, with an error in a change of 0.63 eV, where 0.5 was allowed and predicting no change gives 1.03", "least_change_taken_as_resolved": "0.65 eV"}}, "failed": {"barrier for electrons": "an error in a change of 1.63 eV, against a bar of 0.50 and 1.60 for predicting no change"}}, "known_limit": "Against 12 measured cases on GaN and SiC, ten of this method's conduction edges were within about 0.8 eV, as often high as low. MgO's was about 3 eV too low, and that of an oxide of Al and Ti 1.5 eV too high. So a change in the barrier for electrons between insulators was no better than predicting none.", "caveats": ["By our own rule, a cell is partly crystallised if its cations' strongest Bragg peak is over half a perfect crystal's. Glassy ones have 0.15 to 0.4 of it, and some lie between.", "The hybrid's gaps of these glasses can miss those of real films by about 2 eV either way. Silica's is 9.9 eV against a measured 8.9 (Afanas'ev and Stesmans, 2000), and MgO's barriers on GaN are 2.3 eV for holes and 0.1 for electrons, against a measured 1.2 and 2.8 (Supardan and colleagues, 2019)."], "quench_ps": 14.7, "partly_crystallised": false, "gap_ev": {"r2scan": 2.398, "hse06": 3.3, "dielectric_dependent_pbe0": 3.431, "dielectric_dependent_pbe0_with_vibrations": 3.244}, "cations": {"Nb": {"anions_around": 5.0, "median_bond_angstrom": 1.933}, "Ti": {"anions_around": 5.088, "median_bond_angstrom": 1.927}}, "largest_force_left_ev_angstrom": 0.062, "structure_from_learned_potential": {"lattice_angstrom": [[11.214, 0.0, 0.0], [0.0, 11.214, 0.0], [0.0, 0.0, 11.214]], "sites_fractional": [["O", 0.322, 0.1846, 0.6386], ["Nb", 0.6109, 0.109, 0.2099], ["Ti", 0.742, 0.9639, 0.036], ["Ti", 0.4361, 0.7323, 0.3752], ["Ti", 0.1759, 0.7145, 0.9469], ["Ti", 0.816, 0.6206, 0.7013], ["O", 0.4346, 0.1618, 0.2232], ["O", 0.5512, 0.2413, 0.759], ["O", 0.3513, 0.8464, 0.4506], ["N", 0.1556, 0.8228, 0.0734], ["O", 0.1476, 0.9933, 0.5396], ["O", 0.5235, 0.6293, 0.9934], ["Ti", 0.4652, 0.3504, 0.2083], ["Ti", 0.2725, 0.1152, 0.1977], ["N", 0.7274, 0.5984, 0.8629], ["Ti", 0.7728, 0.3814, 0.8247], ["Nb", 0.6157, 0.7291, 0.8225], ["Ti", 0.7279, 0.7689, 0.5125], ["Nb", 0.1158, 0.6104, 0.2548], ["Ti", 0.6697, 0.5379, 0.0092], ["O", 0.2996, 0.0299, 0.0715], ["O", 0.6795, 0.0646, 0.622], ["O", 0.3648, 0.4116, 0.5684], ["N", 0.6544, 0.839, 0.9464], ["N", 0.6039, 0.9447, 0.1468], ["Ti", 0.2998, 0.8671, 0.1445], ["Ti", 0.7663, 0.3663, 0.2502], ["N", 0.627, 0.295, 0.214], ["O", 0.462, 0.6747, 0.7552], ["Ti", 0.393, 0.0194, 0.9094], ["N", 0.1153, 0.2331, 0.4605], ["O", 0.1325, 0.5118, 0.3855], ["O", 0.9223, 0.4345, 0.8825], ["O", 0.1806, 0.4024, 0.9068], ["O", 0.1432, 0.7489, 0.5253], ["Ti", 0.288, 0.4564, 0.4349], ["N", 0.705, 0.0642, 0.3449], ["Ti", 0.2211, 0.4064, 0.0575], ["Ti", 0.953, 0.5157, 0.0473], ["N", 0.0953, 0.3367, 0.6926], ["O", 0.7532, 0.5118, 0.34], ["O", 0.8852, 0.1351, 0.5076], ["N", 0.3996, 0.3976, 0.0581], ["Ti", 0.4892, 0.3202, 0.9133], ["Ti", 0.9574, 0.2612, 0.4289], ["O", 0.5106, 0.5138, 0.218], ["N", 0.0052, 0.9805, 0.9329], ["O", 0.9571, 0.2147, 0.9903], ["N", 0.9613, 0.6383, 0.186], ["Ti", 0.3515, 0.5635, 0.7902], ["O", 0.5814, 0.7438, 0.4423], ["O", 0.5239, 0.0026, 0.8126], ["O", 0.2437, 0.5594, 0.151], ["N", 0.816, 0.6312, 0.5324], ["O", 0.0772, 0.0832, 0.1685], ["O", 0.8183, 0.9115, 0.5075], ["O", 0.1774, 0.7953, 0.8039], ["Ti", 0.0296, 0.9468, 0.0886], ["O", 0.9144, 0.2671, 0.258], ["Ti", 0.0256, 0.2441, 0.1286], ["Ti", 0.1929, 0.8777, 0.4309], ["O", 0.9998, 0.9362, 0.3798], ["O", 0.6842, 0.6879, 0.1335], ["O", 0.7743, 0.0265, 0.8756], ["Ti", 0.6529, 0.1024, 0.7712], ["N", 0.7973, 0.4806, 0.1166], ["O", 0.2602, 0.972, 0.2808], ["O", 0.307, 0.6134, 0.9443], ["O", 0.9803, 0.6007, 0.7127], ["O", 0.204, 0.2528, 0.1225], ["O", 0.3639, 0.5949, 0.4135], ["Ti", 0.9095, 0.1297, 0.8521], ["Ti", 0.7012, 0.1572, 0.4858], ["Ti", 0.9758, 0.9811, 0.5681], ["Ti", 0.4484, 0.2814, 0.6288], ["O", 0.2555, 0.021, 0.8273], ["N", 0.642, 0.3843, 0.9419], ["O", 0.8696, 0.9272, 0.1476], ["O", 0.7218, 0.1233, 0.0826], ["N", 0.0561, 0.4191, 0.1253], ["N", 0.7944, 0.2274, 0.7813], ["O", 0.76, 0.4566, 0.6695], ["O", 0.7613, 0.3094, 0.4289], ["N", 0.0224, 0.0921, 0.7136], ["Ti", 0.0992, 0.9581, 0.798], ["Ti", 0.0904, 0.7243, 0.6719], ["Nb", 0.1505, 0.1961, 0.6212], ["Ti", 0.8464, 0.9287, 0.3393], ["N", 0.9945, 0.8607, 0.6816], ["O", 0.2024, 0.5745, 0.7246], ["O", 0.413, 0.4132, 0.7961], ["O", 0.3431, 0.3623, 0.3191], ["N", 0.7097, 0.7612, 0.6873], ["O", 0.4069, 0.8641, 0.9992], ["Ti", 0.7984, 0.6342, 0.2316], ["Ti", 0.0754, 0.461, 0.7884], ["N", 0.4173, 0.745, 0.1977], ["O", 0.1748, 0.7563, 0.2996], ["Ti", 0.8032, 0.4648, 0.5027], ["O", 0.9501, 0.4141, 0.4953], ["Ti", 0.4137, 0.5821, 0.1105], ["Ti", 0.5529, 0.8034, 0.08], ["O", 0.551, 0.2311, 0.5133], ["O", 0.4468, 0.1701, 0.9579], ["O", 0.7955, 0.7751, 0.3326], ["O", 0.0508, 0.6189, 0.9484]]}, "structure_after_r2scan": {"lattice_angstrom": [[11.165, 0.122, -0.005], [0.122, 11.328, -0.145], [-0.005, -0.145, 11.093]], "sites_fractional": [["O", 0.3216, 0.2019, 0.6259], ["Nb", 0.6023, 0.1094, 0.209], ["Ti", 0.7436, 0.964, 0.0339], ["Ti", 0.4422, 0.7347, 0.3693], ["Ti", 0.1795, 0.7019, 0.9387], ["Ti", 0.8151, 0.6192, 0.7013], ["O", 0.4289, 0.163, 0.2336], ["O", 0.5426, 0.2281, 0.7663], ["O", 0.3593, 0.8517, 0.4451], ["N", 0.1608, 0.8182, 0.0662], ["O", 0.1518, 0.9929, 0.541], ["O", 0.5251, 0.6304, 0.9901], ["Ti", 0.4627, 0.359, 0.219], ["Ti", 0.2698, 0.1134, 0.201], ["N", 0.7296, 0.6019, 0.8635], ["Ti", 0.7737, 0.3766, 0.8179], ["Nb", 0.6112, 0.7255, 0.8226], ["Ti", 0.7302, 0.7702, 0.5143], ["Nb", 0.1151, 0.6088, 0.2571], ["Ti", 0.6705, 0.5391, 0.0068], ["O", 0.3012, 0.0314, 0.0694], ["O", 0.6675, 0.0639, 0.6156], ["O", 0.3667, 0.4485, 0.6012], ["N", 0.658, 0.8354, 0.9484], ["N", 0.6073, 0.9425, 0.1528], ["Ti", 0.3025, 0.869, 0.1353], ["Ti", 0.7625, 0.3658, 0.2445], ["N", 0.6205, 0.2959, 0.2122], ["O", 0.4621, 0.6596, 0.7497], ["Ti", 0.4001, 0.0156, 0.9101], ["N", 0.1063, 0.2181, 0.4536], ["O", 0.1372, 0.5186, 0.3933], ["O", 0.9206, 0.432, 0.8771], ["O", 0.177, 0.3943, 0.9049], ["O", 0.1598, 0.7495, 0.531], ["Ti", 0.2917, 0.4754, 0.453], ["N", 0.6984, 0.0722, 0.3466], ["Ti", 0.2202, 0.4028, 0.0565], ["Ti", 0.952, 0.5129, 0.0494], ["N", 0.0924, 0.3394, 0.6825], ["O", 0.7484, 0.5117, 0.3374], ["O", 0.8739, 0.1393, 0.5133], ["N", 0.3988, 0.3909, 0.0621], ["Ti", 0.4964, 0.31, 0.9259], ["Ti", 0.9497, 0.2566, 0.4265], ["O", 0.505, 0.5184, 0.2185], ["N", 0.0098, 0.9831, 0.9307], ["O", 0.9548, 0.2164, 0.9883], ["N", 0.9589, 0.6346, 0.1875], ["Ti", 0.3552, 0.5457, 0.767], ["O", 0.5887, 0.7418, 0.4343], ["O", 0.526, 0.9879, 0.8073], ["O", 0.2428, 0.5577, 0.1492], ["N", 0.8204, 0.6325, 0.5292], ["O", 0.0775, 0.0837, 0.1659], ["O", 0.8163, 0.9136, 0.5088], ["O", 0.1756, 0.7957, 0.8026], ["Ti", 0.0333, 0.9455, 0.0861], ["O", 0.9097, 0.2637, 0.254], ["Ti", 0.0263, 0.2434, 0.1286], ["Ti", 0.1984, 0.8755, 0.4317], ["O", 0.9946, 0.9459, 0.3815], ["O", 0.6843, 0.6848, 0.1334], ["O", 0.7747, 0.0233, 0.8708], ["Ti", 0.6474, 0.0934, 0.7698], ["N", 0.7964, 0.4764, 0.1149], ["O", 0.2571, 0.9679, 0.2765], ["O", 0.312, 0.6024, 0.9382], ["O", 0.9781, 0.6058, 0.715], ["O", 0.2046, 0.2529, 0.1295], ["O", 0.3672, 0.605, 0.4167], ["Ti", 0.9076, 0.1273, 0.851], ["Ti", 0.6978, 0.1658, 0.4906], ["Ti", 0.975, 0.9854, 0.567], ["Ti", 0.446, 0.2976, 0.6436], ["O", 0.2612, 0.0233, 0.8246], ["N", 0.6445, 0.3862, 0.936], ["O", 0.873, 0.9266, 0.1424], ["O", 0.7165, 0.1202, 0.0811], ["N", 0.0554, 0.4167, 0.1273], ["N", 0.792, 0.2222, 0.7758], ["O", 0.7603, 0.4584, 0.6654], ["O", 0.7582, 0.3136, 0.4254], ["N", 0.0241, 0.0936, 0.7129], ["Ti", 0.1068, 0.9604, 0.7966], ["Ti", 0.089, 0.7267, 0.6714], ["Nb", 0.149, 0.1944, 0.6154], ["Ti", 0.8404, 0.9338, 0.3411], ["N", 0.9951, 0.8654, 0.677], ["O", 0.1957, 0.5754, 0.7335], ["O", 0.4155, 0.3991, 0.8079], ["O", 0.3518, 0.3716, 0.3469], ["N", 0.7043, 0.7596, 0.6869], ["O", 0.4135, 0.8648, 0.9941], ["Ti", 0.7967, 0.6346, 0.2373], ["Ti", 0.0724, 0.4607, 0.7878], ["N", 0.4153, 0.7445, 0.1915], ["O", 0.1631, 0.7559, 0.3026], ["Ti", 0.8028, 0.4655, 0.4976], ["O", 0.9506, 0.4116, 0.4887], ["Ti", 0.4106, 0.5838, 0.1026], ["Ti", 0.5588, 0.8026, 0.0822], ["O", 0.5544, 0.258, 0.5285], ["O", 0.4692, 0.1561, 0.9718], ["O", 0.7979, 0.7792, 0.3296], ["O", 0.052, 0.6112, 0.9502]]}, "run_times": ["r²SCAN and HSE06 on the channel's crystal in our DFT code (4 atoms): 11 s on 16 vCPUs (Intel Xeon).", "melt, quench and vibrations of the glass with PET-MAD, 6 runs (106 atoms): 1,038 to 2,767 s each on 4 vCPUs (AMD EPYC, Intel Xeon).", "r²SCAN relaxation of the glass in our DFT code, 6 runs (106 atoms): 136 to 566 s each on 16 vCPUs (AMD EPYC, Intel Xeon).", "levels of the glass in our DFT code, once with HSE06 and twice with dielectric-dependent PBE0, 6 runs (106 atoms): 276 to 607 s each on 16 vCPUs (AMD EPYC, Intel Xeon).", "melt and quench of the insulator on the channel with PET-MAD, 10 runs (287 atoms): 681 to 1,826 s each on 16 vCPUs (AMD EPYC, Intel Xeon).", "r²SCAN relaxation of the stack in our DFT code, 10 runs (377 atoms): 422 to 1,109 s each on 16 vCPUs (AMD EPYC, Intel Xeon)."]}